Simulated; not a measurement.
{"property": "adsorption energy", "adsorbate": "CH2F2", "adsorbate_name": "difluoromethane", "adsorbate_formula": "CH2F2", "surface": "bare Ir(111)", "series": ["Adsorption of the fluoromethanes on bare Ir(111), changing the number of F", "Adsorption of compounds of C on bare Ir(111), changing the ligands", "Adsorption of CH2F2 on the close-packed faces of bare metals, changing the metal"], "definition": "The energy of the slab with one adsorbate, less those of the relaxed clean slab and the free adsorbate, so that a negative one means binding. It has no zero-point, thermal or spin–orbit term.", "method": "Plane-wave PAW DFT, with a dipole correction and Gaussian smearing of 0.2 eV, extrapolated to none. r²SCAN+rVV10 relaxed the slabs at a cutoff of 570 eV with a shifted 2×2 mesh, and their energies are single points with a shifted 3×3 mesh. rev-vdW-DF2 and vdW-DF2 each relaxed the lowest structure and its references again, with no search of its own (so a looser form may be lower in it) and with the slab scaled to its own lattice, at 510 eV (570 for vdW-DF2). The free adsorbate is in a box, at Γ with 0.01 eV of smearing. The DFT code's cutoffs are the middle of a smooth edge, and its single points have its search for lower electronic states. The slab's runs have no spin.", "slab": "The slab was cut from the bulk crystal, with 4 atomic layers. The lowest 2 are held at the bulk's places. Its cell has 64 Ir, and one adsorbate on one side, which is 0.98 per nm².", "search": "The learned potential PET-MAD with D3 and another learned potential proposed poses from 208 starts and 48 further moves. DFT took a few steps in 10 trials, and went on to relax 3. The search was for the whole molecule, and didn't look for its reactions, whose products may lie much lower. Starts were put in contact, so a barrier may lie between the gas and a structure here.", "known_errors": "Against 16 measured energies of NH₃ and small organic molecules on Cu, Ag, Au and Pt, r²SCAN+rVV10 failed our check. It missed them by 0.22 eV on average (31% of their mean), always binding too strongly, and changes between like cases by 0.22 eV (42%). The other methods' errors in the energies were 11% in rev-vdW-DF2, 34% in vdW-DF2 and 55% in RPBE (4 cases). None of those adsorbates had F. Against the RPA on its own structures, on Cu, Ru, Mo and TiN, r²SCAN+rVV10 bound molecules more strongly by 0.42 eV on average (44%, in 38 cases), and atoms and radicals by 0.45 eV (12%, in 17). rev-vdW-DF2 did so by 21% and 13%. In 70 random cases, two searches that were at least as thorough as this one differed by over 0.05 eV in five (by up to 1.2 eV, or about 50%), and in a sixth only one of them found a minimum with the molecule whole. So a lower structure is missed in a few per cent or more. In 25 cases, 1.3 to 2 times the area moved the energy by 0.02 eV on average (1%), and 0.19 at most. On ten metallic faces two more held layers moved CO's and O's energies by 0.06 eV on average (2%), and by 0.13 at most. ", "adsorption_energy_eV": {"r²SCAN+rVV10": -0.33, "rev-vdW-DF2": -0.21, "vdW-DF2": -0.22}, "agreement": "The 3 functionals agree on the sign. They span 0.12 eV, or 36% of r²SCAN+rVV10's value.", "in_r²SCAN+rVV10": {"geometry": {"about": "A bond here is a distance within 0.4 Å of the sum of two covalent radii, or 0.3 Å with H.", "binding": "No atom of it is within bonding distance of the surface, and it has no ordinary hydrogen bond.", "pair_that_comes_nearest_to_a_bond_ang": {"adsorbate F to surface Ir": 3.02}, "height_of_its_lowest_F_over_the_outermost_Ir_ang": 3.0, "its_most_changed_bonds_free_and_adsorbed_ang": {"C–H": [[1.092, 1.096], [1.092, 1.091]], "C–F": [[1.359, 1.363], [1.36, 1.364]]}, "largest_move_in_the_slab_but_for_H_ang": {"Ir": 0.0}, "shortest_distance_to_its_periodic_images_ang": 8.64}, "parts_of_the_energy_eV": {"straining_the_slab": 0.0, "straining_the_adsorbate": 0.0, "joining_the_two_in_those_shapes": -0.33}, "rVV10's_term_within_the_whole_eV": -0.21, "bader_charges_e": {"net_on_the_adsorbate's_atoms": -0.03}, "dipole_of_the_free_adsorbate_debye": 1.88, "work_function_clean_and_covered_eV": [5.63, 5.14], "d_band_centre_of_the_clean_site_from_the_fermi_level_eV": {"Ir": -2.32}, "vibrations": {"about": "Harmonic and unscaled. The slab is fixed. Modes against the surface are rough, and those under 100 cm⁻¹ aren't listed.", "free_per_cm": [3103, 3029, 1525, 1446, 1267, 1182, 1109, 1067, 528], "adsorbed_per_cm": [3096, 2984, 1500, 1431, 1257, 1165, 1089, 1031, 525, 149], "change_of_zero_point_energy_on_adsorption_eV": 0.01}, "other_relaxed_structures": [{"binding": "No atom of it is within bonding distance of the surface, and it has no ordinary hydrogen bond.", "energy_from_the_same_zero_eV": -0.28}], "structure": {"about": "In Å, from the slab's nearest atom, with z along the outward normal.", "cell_ang": [[10.844, 0.0, 0.0], [-5.422, 9.391, 0.0], [0.0, 0.0, 24.0]], "adsorbate": ["C 1.29 -0.74 3.35", "H 1.15 -0.64 4.43", "H 0.49 -0.27 2.75", "F 1.36 -2.06 3.03", "F 2.48 -0.16 3.01"], "nearest_atoms_of_the_slab": ["Ir 0.00 0.00 0.00", "Ir 2.72 0.00 0.00", "Ir 1.36 -2.35 0.00", "Ir 1.36 2.35 0.00", "Ir -1.35 -2.35 0.00", "Ir 4.07 -2.35 0.00", "Ir 5.43 0.00 0.00", "Ir -1.35 2.35 0.00", "Ir 4.07 2.35 0.00", "Ir -2.71 0.00 0.00"]}}, "as_the_other_functionals_relaxed_it": {"rev-vdW-DF2": {"lattice_longer_by_percent": 0.6, "distance_from_its_H_to_Ir_ang": 2.88}, "vdW-DF2": {"lattice_longer_by_percent": 4.0, "distance_from_its_F_to_Ir_ang": 3.37}}, "orbital_levels_from_the_vacuum_eV": {"about": "An empty level within 1.2 eV of the vacuum is left out.", "r²SCAN+rVV10": {"free_adsorbate": {"highest_filled": -8.54}}}, "runs_below": "They are those on the slab with its adsorbate, and any that ran out of memory. The references' had like inputs, and are left out with their warnings. The first steps were stopped after six on purpose, which the DFT code can call a failure.", "run_times": ["relaxations with a learned potential, and not DFT (69 atoms): 15 s on one shared H100.", "search for poses with the learned potential PET-MAD-S 1.6.0 and D3 (69 atoms): 605 s on 16 vCPUs (Intel Xeon).", "r²SCAN+rVV10 first steps from several poses in the DFT code, 3 runs (69 atoms): 328 to 2,008 s each on 8 vCPUs (AMD EPYC, Intel Xeon).", "r²SCAN+rVV10 relaxation, 2 runs (69 atoms): 289 to 424 s each on 8 vCPUs (Intel Xeon).", "r²SCAN+rVV10 forces at displaced structures, for vibrations, in the DFT code (69 atoms): 5,626 s on 8 vCPUs (Intel Xeon).", "r²SCAN+rVV10 single point, 2 runs (69 atoms): 402 to 649 s each on 8 vCPUs (AMD EPYC, Intel Xeon).", "rev-vdW-DF2 relaxation (69 atoms): 265 s on 8 vCPUs (Intel Xeon).", "rev-vdW-DF2 single point (69 atoms): 180 s on 8 vCPUs (Intel Xeon).", "vdW-DF2 relaxation (69 atoms): 324 s on 8 vCPUs (Intel Xeon).", "vdW-DF2 single point (69 atoms): 206 s on 8 vCPUs (Intel Xeon)."]}